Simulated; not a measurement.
{"formula": "MgIn2Ga6", "space_group": "P6/mmm", "property": "relaxed structure and formation energy", "method": {"name": "r²SCAN", "program": "dft", "known_error": "On alloys and other crystals with few anions or none in our tests, it missed measured formation enthalpies by 0.05 eV per atom and volumes by 1.5% on average. Its competing phases and elements may have used any of our builds. Put on one zero, their energies agreed within 0.13 meV per atom in nine of ten, but about one magnetic run in fifty ended in another state."}, "notes": ["The hull is built from a list of measured and predicted phases of these elements, in the same method. Most of those were relaxed by a learned potential and then loosely by DFT, which in a few left the potential's cell as it was.", "The states at the Fermi level are averaged over about 0.1 eV.", "The formation energy is relative to hcp Mg, tetragonal In and α-Ga.", "Our list of phases has no other structure of this formula, so none was compared."], "values": {"formation_energy_eV_per_atom": 0.054, "energy_above_hull_meV_per_atom": 107, "cohesive_energy_eV_per_atom": 2.56, "band_gap_eV": 0.0, "states_at_fermi_level_per_eV_per_atom": 0.33, "unenhanced_sommerfeld_coefficient_mJ_per_K2_per_mol_of_atoms": 0.78, "density_g_per_cm3": 5.79, "volume_Å3_per_atom": 21.44, "magnetic_order": "none", "dimensions_of_bonding": 3, "is_polar": false, "nearest_neighbours_Å": {"Ga–Ga": 2.46, "Mg–Ga": 3.19, "In–Ga": 3.2}, "neighbours": {"Mg": "12 Ga at 3.19 Å", "In": "12 Ga at 3.20 Å", "Ga": "3 Ga (2 at 2.46 and 1 at 2.48 Å), 2 Mg at 3.19 Å and 4 In at 3.20 Å"}, "lowest_mixture_of_other_formulas": [{"formula": "Mg2Ga5", "space_group": "I4/mmm", "share_of_atoms": 0.389, "formation_energy_eV_per_atom": -0.137, "structure_is_from": "the Materials Project"}, {"formula": "Ga", "share_of_atoms": 0.389}, {"formula": "In", "share_of_atoms": 0.222}], "energy_above_that_mixture_meV_per_atom": 107}, "structure": {"cell": {"a": 7.4, "c": 4.068}, "sites": [["Mg", "1a", 0, 0, 0], ["In", "2c", "1/3", "2/3", 0], ["Ga", "6k", 0.3327, 0, 0.5]], "relaxed_in": "r²SCAN", "before_relaxation": {"source": "a calculated one from the Alexandria database", "space_group": "P6/mmm", "cell": {"a": 7.856, "c": 3.645}, "sites": [["Mg", "1a", 0, 0, 0], ["In", "2c", "1/3", "2/3", 0], ["Ga", "6k", 0.3312, 0, 0.5]]}}, "notes_on_the_results": {"notes": ["DFT reaches this structure both by itself and after a learned potential has taken the relaxation's first steps. No distortion of lower symmetry was looked for, except any that an order of spins or orbitals brings, so the crystal may be unstable against one.", "No moments survive from a start with parallel spins."]}, "run_times": {"relaxation_and_ground_state": ["The learned potential PET-MAD, first guess at the structure, which DFT may not use (9 atoms): 13 s on 4 vCPUs (Intel Xeon).", "r²SCAN single point, 4 runs (9 atoms): from 5 s (63 k-points, spin-polarised) to 10 s (225 k-points, spin-polarised, light settings) on 4 vCPUs (AMD EPYC), summing to 30 s.", "r²SCAN relaxation, 3 runs (9 atoms): from 9 s (128 k-points, 7 steps) to 20 s (225 k-points, 6 steps) on 4 vCPUs, summing to 40 s.", "r²SCAN relaxation (9 atoms, 588 k-points, 3 steps): 7 s on 16 vCPUs (AMD EPYC).", "r²SCAN single point with band energies (9 atoms, 270 k-points, bands at 120 k-points): 10 s on 16 vCPUs (AMD EPYC).", "Together these used 10 vCPU-minutes."]}}